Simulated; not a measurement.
{"formula": "ScPdGe", "space_group": "P-62m", "property": "electric field gradients and quadrupole couplings", "method": {"name": "r²SCAN", "program": "dft", "known_error": "In our tests on 74 crystals, 83 quadrupole couplings of various elements lay typically 10% from the measured ones, and within 25% four times in five, though small ones can be far off."}, "notes": ["The gradients are for atoms at rest. Vzz is the tensor's principal value of largest size. A coupling is the size of eQVzz/h, for the isotope's tabulated quadrupole moment Q (Stone, IAEA, INDC(NDS)-0833, 2021). A site's number counts its element's sites in the structure's order."], "caution": "Some of these results are doubtful; see the notes after them.", "structure": {"cell": {"a": 6.71, "c": 3.946}, "sites": [["Sc", "3f", 0.4231, 0, 0], ["Pd", "3g", 0.7515, 0, 0.5], ["Ge", "1a", 0, 0, 0], ["Ge", "2d", "1/3", "2/3", 0.5]], "relaxed_in": "r²SCAN", "starting_structure": "a calculated one from the Materials Project"}, "values": {"sites": {"Sc": {"Vzz_1e21_V_per_m2": 0.51, "asymmetry": 1.0, "isotope": "45Sc", "quadrupole_coupling_size_MHz": 2.7, "highest_NQR_line_MHz": 0.516}, "Pd": {"Vzz_1e21_V_per_m2": null}, "Ge1": {"Vzz_1e21_V_per_m2": -2.3, "asymmetry": 0.0, "isotope": "73Ge", "quadrupole_coupling_size_MHz": 10.9, "highest_NQR_line_MHz": 1.82}, "Ge2": {"Vzz_1e21_V_per_m2": -7.85, "asymmetry": 0.0, "isotope": "73Ge", "quadrupole_coupling_size_MHz": 37.2, "highest_NQR_line_MHz": 6.2}}}, "ground_state": {"method": "r²SCAN", "program": "dft", "energy_above_hull_meV_per_atom": 0, "magnetic_order": "none"}, "notes_on_the_results": {"notes": ["In 10²¹ V/m², Vzz comes out as +2.71 (asymmetry 0.95) at Pd. That isn't given as a value, since it's what is left of large parts that cancel, on which our codes have disagreed.", "At Ge1 and Ge2, a coarser mesh of k-points may change the gradient by up to a quarter, or by 0.04 × 10²¹ V/m² where it is small.", "Where the asymmetry is near 1, Vzz's sign and axis say little.", "The remaining notes are on the crystal's structure and ground state.", "Learned potentials relaxed some other structures of this formula and put them higher, and DFT didn't calculate them, so one may still be lower."]}, "run_times": {"this_property": ["r²SCAN single point with electric field gradients (9 atoms, 3,024 k-points): 14 s on 16 vCPUs (AMD EPYC).", "r²SCAN single point with electric field gradients (9 atoms, 1,600 k-points): 25 s on 4 vCPUs (AMD EPYC).", "Together these used 5.4 vCPU-minutes."]}}